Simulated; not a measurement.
{"formula": "Na3AgCl6", "space_group": "P2_1/c", "property": "electric field gradients and quadrupole couplings", "method": {"name": "r²SCAN+rVV10", "program": "dft", "known_error": "In our tests on 74 crystals, 83 quadrupole couplings of various elements lay typically 10% from the measured ones, and within 25% four times in five, though small ones can be far off."}, "notes": ["The gradients are for atoms at rest. Vzz is the tensor's principal value of largest size. A coupling is the size of eQVzz/h, for the isotope's tabulated quadrupole moment Q (Stone, IAEA, INDC(NDS)-0833, 2021). A site's number counts its element's sites in the structure's order."], "caution": "Some of these results are doubtful; see the notes after them.", "values": {"sites": {"Na1": {"Vzz_1e21_V_per_m2": -1.25, "asymmetry": 0.19, "isotope": "23Na", "quadrupole_coupling_size_MHz": 3.14, "highest_NQR_line_MHz": 1.58}, "Na2": {"Vzz_1e21_V_per_m2": 0.78, "asymmetry": 0.28, "isotope": "23Na", "quadrupole_coupling_size_MHz": 1.97, "highest_NQR_line_MHz": 0.998}, "Ag": {"Vzz_1e21_V_per_m2": -14.6, "asymmetry": 0.12}, "Cl1": {"Vzz_1e21_V_per_m2": 2.27, "asymmetry": 0.84, "Vzz_axis": "at 23° to its shortest bond (to Na)", "isotope": "35Cl", "quadrupole_coupling_size_MHz": 4.49, "highest_NQR_line_MHz": 2.5}, "Cl2": {"Vzz_1e21_V_per_m2": 24.1, "asymmetry": 0.03, "Vzz_axis": "towards a neighbouring Ag", "isotope": "35Cl", "quadrupole_coupling_size_MHz": 47.7, "highest_NQR_line_MHz": 23.8}, "Cl3": {"Vzz_1e21_V_per_m2": 23.5, "asymmetry": 0.06, "Vzz_axis": "towards a neighbouring Ag", "isotope": "35Cl", "quadrupole_coupling_size_MHz": 46.3, "highest_NQR_line_MHz": 23.2}}}, "structure": {"cell": {"a": 6.423, "b": 6.836, "c": 11.623, "beta": 113.81}, "sites": [["Na", "2a", 0, 0, 0], ["Na", "4e", 0.2894, 0.105, 0.7674], ["Ag", "2d", 0.5, 0, 0.5], ["Cl", "4e", 0.1143, 0.0241, 0.2452], ["Cl", "4e", 0.2954, 0.6802, 0.0929], ["Cl", "4e", 0.3972, 0.2068, 0.0673]], "relaxed_in": "r²SCAN+rVV10", "starting_structure": "a calculated one from the Alexandria database"}, "ground_state": {"method": "r²SCAN+rVV10", "program": "dft", "energy_above_hull_meV_per_atom": 62, "magnetic_order": "none"}, "notes_on_the_results": {"notes": ["By Löwdin's projections, Cl1's p orbital along the axis of Vzz holds 1.88 electrons, and the two across it 1.92 each on average; Cl2's p orbital along the axis of Vzz holds 1.57 electrons, and the two across it 1.96 each on average; Cl3's p orbital along the axis of Vzz holds 1.59 electrons, and the two across it 1.96 each on average. These counts move charge from anions to cations, so they compare only between sites with like neighbours, and to about 0.03 electron. In our tests such counts followed large changes of a gradient, but not always those of about 10%.", "Where the asymmetry is near 1, Vzz's sign and axis say little.", "The remaining notes are on the crystal's structure and ground state.", "At its size, the gap in r²SCAN+rVV10 is typically 20 to 40% too narrow, by our tests, and can be under half the real one."]}, "run_times": {"this_property": ["r²SCAN+rVV10 single point with electric field gradients (20 atoms, 90 k-points): 16 s on 16 vCPUs (Intel Xeon).", "r²SCAN+rVV10 single point (20 atoms, 90 k-points): 10 s on 16 vCPUs (AMD EPYC).", "Together these used 6.9 vCPU-minutes."]}}